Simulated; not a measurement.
{"material": "amorphous Ta₂O₅", "defect": "Y in place of Ta", "method": "These results are calculated by density functional theory, in the hybrid HSE06 unless a key names another functional. The film is modelled by 6 periodic cells, with no surface, which were chosen from 8 for a low energy and a wide gap. First the learned potential PET-MAD-S 1.6 quenched them from the melt at about 70 K/ps, with springs to keep hot anions from pairing. r²SCAN then aged each by keeping whichever of over 100 local disturbances lowered it, and r²SCAN+rVV10 relaxed it to zero stress. Plain r²SCAN then relaxed its atoms once more. Each site is a random Ta atom of a cell. The film only relaxes about the defect, and isn't melted or annealed with it, so an impurity that was there during growth may be bonded otherwise. Our plane-wave PAW DFT code relaxed each charge at fixed volume and spin, first in r²SCAN (500 eV) from distorted starts and from the neighbouring charges' structures, and then in HSE06 (450 eV) from the best of those, at Γ. Spin–orbit coupling and zero-point motion are left out. Charged cells have Kumagai and Oba's correction, and vertical levels that of Gake et al., both in our own code, with the film's dielectric constants from perturbation theory in r²SCAN, at Γ in one to three of its cells.", "known_error": "In our tests, mostly on vacancies, H and main-group guests in oxides and nitrides, a site's thermodynamic level in HSE06 moved by 0.05 eV in VASP at the same structures (root mean square), by 0.2 in a cell four times as large, and by 0.2 with 60% more starts, which moved a mean of six sites by 0.1. Most hardly moved, and a few by 1 eV or more. Those starts moved HSE06's vertical levels by 0.4 eV, and formation energies in both HSE06 and r²SCAN by 0.2, apart from two sites in Si₃N₄. Where we compared them, HSE06's gaps of such cells lay from about 1.5 eV under measured ones (SiO₂ and AlN) to about 1 over (Nb₂O₅), so whether a level near an edge is in a real film's gap isn't settled.", "check_against_measurements": "In HSE06, eleven vertical levels in amorphous oxides were 0.9 eV from measured absorption, photoemission and detrapping energies (root mean square), which misses our bar of 0.6, though an absorption also has the attraction that these leave out. The error in a change was 1.2 eV, against 2.1 for predicting none. HSE06's thermodynamic levels in two silicate glasses failed against redox potentials in melts: under 80% of pairs were in order, and changes were worse than predicting none. A melt compensates each charge and these cells don't, and the errors follow the defect's charge, by about 1 eV for each unit.", "definitions": "A level is the Fermi level at which two relaxed charges are equal in energy, whatever barrier lies between them. A vertical level keeps the atoms of its first charge, and has no attraction between electron and hole. Each method's edges are its own highest filled and lowest empty levels of the same cell with nothing added. They can be tail states, and they and the film's own traps can lie on the miscoordinated atoms that a fast quench leaves. U is the level at which a charge gains an electron less that at which it loses one. It is given only at sites where every carrier is on or beside the defect, and the spin on the Y changes in both steps with no bond between anions made or broken, so its mean needn't be the difference of the mean levels. A carrier counts as spread if under about half of it lies in a sphere of 15 atoms' volume. So small a cell can't hold a shallow, hydrogen-like state. A state with no unpaired electron is spin-restricted. Each method has its own state of each charge, which is the lowest that it found, except that one with a spread carrier has to be 0.7 eV lower to count, and one with a carrier trapped elsewhere 0.5 eV. Charges that weren't tried can be lower, as the film itself can trap further carriers. A bond is any contact within 0.45 Å of the covalent radii's sum that no third atom bridges at over 80°. Formation energies have the Fermi level at the method's own valence edge, and exchange atoms with hcp Y and bcc Ta. They leave out what the glass itself gained, where undoing the defect shows a gain. If the Y held all the change, its formal valence would be the charge plus 5. An atom's spin or share is that in its Voronoi cell.", "charges_tried": ["0", "−1", "−2"], "site": "1 of 6", "place_angstrom": [9.0, 7.9, 3.32], "bonds_of_the_Ta_that_was_there_in_r2scan": "O at 1.87, O at 1.95, O at 2.00, O at 2.02, O at 2.03, O at 2.04 Å", "the_host_cells_atoms_by_number_of_bonds_in_r2scan": {"O": {"2": 53, "3": 22}, "Ta": {"5": 9, "6": 20, "7": 1}}, "structure_before_relaxing_made_from_the_r2scan_host": {"lattice_angstrom": [[11.413, -0.349, -0.217], [-0.349, 11.32, 0.13], [-0.217, 0.13, 11.125]], "positions_angstrom": {"O1": [8.39, 8.03, 9.64], "O2": [5.21, 3.06, 1.51], "O3": [7.69, 10.3, 8.72], "O4": [4.25, 1.83, 8.13], "O5": [6.27, 1.08, 4.28], "O6": [5.85, 6.81, 9.1], "O7": [4.13, 5.44, 6.31], "O8": [10.69, 1.02, 4.06], "O9": [8.63, 0.53, 6.04], "O10": [5.92, 9.08, 10.5], "O11": [3.2, 9.25, 10.87], "O12": [-0.06, 3.34, 7.17], "O13": [9.57, 10.36, 0.02], "O14": [6.86, 10.73, 1.04], "O15": [0.57, 10.47, 2.25], "O16": [1.5, 1.7, 1.94], "O17": [8.65, 8.27, 1.44], "O18": [6.28, 3.87, 9.94], "O19": [6.14, 5.51, 0.68], "O20": [3.11, 7.39, 8.04], "O21": [9.28, 5.94, 2.8], "O22": [1.87, -0.03, 10.65], "O23": [9.98, 3.54, 9.46], "O24": [7.25, 4.32, 3.04], "O25": [9.88, 3.52, 2.8], "O26": [8.43, 2.85, 4.96], "O27": [3.79, 1.83, 3.54], "O28": [4.26, 0.06, 5.82], "O29": [0.79, 9.4, 8.11], "O30": [2.76, 4.32, 2.14], "O31": [4.85, 0.27, 10.2], "O32": [7.99, 2.65, 7.74], "O33": [5.07, 8.6, 1.82], "O34": [8.62, 4.3, 0.26], "O35": [10.56, 4.83, 5.13], "O36": [10.38, 7.06, 7.51], "O37": [-0.1, 9.56, 10.89], "O38": [4.64, -0.11, 1.82], "O39": [7.36, 7.9, 7.12], "O40": [9.51, 7.58, 5.26], "O41": [2.03, 5.76, 4.74], "O42": [10.84, 8.05, 3.03], "O43": [1.51, 5.67, 7.2], "O44": [3.31, 2.27, -0.01], "O45": [3.38, 6.04, 10.67], "O46": [-0.06, 10.22, 5.11], "O47": [5.37, 9.81, 4.08], "O48": [7.79, 2.05, 1.37], "O49": [1.08, 4.5, 9.56], "O50": [0.58, 5.94, 2.25], "O51": [5.66, 3.14, 6.14], "O52": [4.26, 6.37, 3.05], "O53": [8.23, 5.36, 8.29], "O54": [10.3, 0.76, 1.53], "O55": [6.51, 0.71, 7.27], "O56": [1.75, 1.97, 8.68], "O57": [1.31, 8.18, 5.63], "O58": [0.87, 3.44, 4.14], "O59": [4.16, 7.89, 5.22], "O60": [0.0, 1.75, 10.65], "O61": [-0.08, 3.71, 1.16], "O62": [7.08, 7.5, 3.71], "O63": [2.76, 10.75, 8.67], "O64": [1.24, 7.51, 9.92], "O65": [10.34, 6.47, 0.13], "O66": [8.16, 1.45, 9.95], "O67": [2.15, 7.98, 2.87], "O68": [8.76, 9.84, 3.85], "O69": [7.89, 5.47, 5.55], "O70": [9.85, 9.88, 6.76], "O71": [5.2, 9.53, 7.87], "O72": [10.32, 0.97, 8.2], "O73": [2.59, 10.44, 4.03], "O74": [3.85, 4.58, 8.75], "O75": [2.52, 3.27, 6.22], "Ta76": [1.1, 9.34, 3.69], "Ta77": [3.37, 2.61, 1.91], "Ta78": [4.61, 0.02, 3.74], "Ta79": [1.64, 9.44, 9.86], "Ta80": [-0.04, 2.52, 2.77], "Ta81": [3.16, 1.22, 9.7], "Ta82": [8.88, 4.51, 4.22], "Ta83": [5.29, 7.96, 3.55], "Ta84": [5.01, 10.03, 0.52], "Ta85": [5.13, 5.49, 10.12], "Ta86": [-0.27, 8.85, 6.7], "Ta87": [9.63, 10.88, 5.09], "Ta88": [9.72, 8.22, -0.1], "Ta89": [4.08, 3.7, 7.03], "Ta90": [6.92, 3.82, 1.33], "Ta91": [2.92, 6.97, 6.23], "Ta92": [0.11, 2.85, 9.08], "Ta93": [0.8, 4.33, 5.88], "Ta94": [10.36, 4.92, 1.32], "Ta95": [4.39, 11.24, 7.65], "Ta96": [8.16, 3.8, 9.28], "Ta97": [2.38, 6.06, 2.94], "Ta98": [8.63, 6.63, 6.84], "Ta99": [8.56, 0.57, 0.56], "Ta100": [8.53, 0.69, 8.09], "Ta101": [6.61, 8.67, 8.83], "Ta102": [0.32, 0.05, 0.55], "Ta103": [2.12, 6.02, 9.21], "Ta104": [7.01, 1.89, 5.72], "Y105": [9.0, 7.9, 3.32]}}, "gap_in_hse06_ev": 4.85, "gap_in_r2scan_ev": 3.75, "levels": [{"charges": "0/−1", "above_valence_edge_in_hse06_ev": 2.32, "below_conduction_edge_in_hse06_ev": 2.53, "above_valence_edge_in_r2scan_ev": 1.46, "notes_on_hse06": ["Here the spin changes on the atoms beside the Y, and hardly on the Y itself."]}, {"charges": "−1/−2", "above_valence_edge_in_hse06_ev": 1.37, "below_conduction_edge_in_hse06_ev": 3.48, "above_valence_edge_in_r2scan_ev": 0.7, "notes_on_hse06": ["Here the spin changes on the atoms beside the Y, and hardly on the Y itself."]}, {"charges": "0/−2", "above_valence_edge_in_hse06_ev": 1.85, "below_conduction_edge_in_hse06_ev": 3.01, "above_valence_edge_in_r2scan_ev": 1.08}], "vertical_levels": [{"from_charge": "−1", "to_charge": "−2", "above_valence_edge_in_hse06_ev": 3.39, "below_conduction_edge_in_hse06_ev": 1.46}], "states_in_hse06": [{"charge": "0", "unpaired_electrons": 0, "carriers": "on or beside the defect", "lowest_of_the_charges_tried_at_fermi_levels": "below 1.85 eV", "formation_energy_in_r2scan_ev": 1.85, "bonds_of_the_added_Y": "O at 2.15, O at 2.17, O at 2.22, O at 2.24, O at 2.31, O at 2.46, O at 2.69 Å", "new_bonds_between_anions": ["O42–O50 at 1.42 Å"], "other_minima": [{"uncorrected_energy_over_this_in_hse06_ev": 0.12, "unpaired_electrons": 0}], "unpaired_electrons_tried_in_either_method": [0, 2], "starts": {"HSE06": 3, "r²SCAN": 27}, "largest_force_ev_per_angstrom": 0.029, "relaxed_positions_of_atoms_that_moved_over_0.15_angstrom": {"O8": [10.85, 0.99, 4.07], "O13": [9.6, 10.48, -0.12], "O15": [0.44, 10.31, 2.2], "O17": [8.87, 8.39, 1.27], "O21": [9.2, 5.83, 2.75], "O29": [0.9, 9.3, 8.07], "O30": [2.63, 4.41, 2.06], "O36": [10.38, 7.17, 7.69], "O40": [9.65, 7.49, 5.45], "O42": [11.32, 7.31, 2.83], "O46": [-0.37, 9.79, 4.73], "O50": [0.37, 6.4, 2.56], "O52": [4.32, 6.27, 3.15], "O61": [0.07, 4.01, 1.33], "O67": [2.37, 7.99, 2.78], "O68": [8.52, 10.14, 3.95], "O70": [10.14, 10.01, 6.71], "Ta88": [9.78, 8.2, -0.24], "Ta94": [10.18, 4.96, 1.29], "Y105": [9.04, 8.04, 3.38]}}, {"charge": "−1", "unpaired_electrons": 1, "carriers": "on or beside the defect", "formation_energy_in_r2scan_ev": 3.31, "correction_included_in_hse06_ev": 0.07, "bonds_of_the_added_Y": "O at 2.15, O at 2.15, O at 2.21, O at 2.27, O at 2.32, O at 2.33 Å", "atoms_with_most_spin": [{"atom": "O42", "spin": 0.77, "from_the_added_atom_angstrom": 2.3, "bonds": "Ta at 2.03, Y at 2.33 Å"}, {"atom": "O15", "spin": 0.22, "from_the_added_atom_angstrom": 3.9, "bonds": "Ta at 1.93, Ta at 1.95 Å"}], "other_minima": [{"uncorrected_energy_over_this_in_hse06_ev": 0.43, "unpaired_electrons": 1}, {"uncorrected_energy_over_this_in_hse06_ev": 1.05, "unpaired_electrons": 1}], "unpaired_electrons_tried_in_either_method": [1], "starts": {"HSE06": 3, "r²SCAN": 16}, "largest_force_ev_per_angstrom": 0.028, "relaxed_positions_of_atoms_that_moved_over_0.15_angstrom": {"O17": [8.52, 8.24, 1.18], "O40": [9.61, 7.64, 5.37], "O42": [10.97, 8.15, 2.55], "O62": [6.79, 7.36, 3.79], "O68": [8.62, 10.15, 3.94], "Ta83": [5.12, 7.91, 3.53], "Y105": [8.77, 8.05, 3.31]}}, {"charge": "−2", "unpaired_electrons": 0, "lowest_of_the_charges_tried_at_fermi_levels": "above 1.85 eV", "formation_energy_in_r2scan_ev": 4.01, "correction_included_in_hse06_ev": 0.2, "bonds_of_the_added_Y": "O at 2.16, O at 2.18, O at 2.21, O at 2.27, O at 2.29, O at 2.32, O at 2.95 Å", "unpaired_electrons_tried_in_either_method": [0], "starts": {"HSE06": 3, "r²SCAN": 10}, "largest_force_ev_per_angstrom": 0.017, "relaxed_positions_of_atoms_that_moved_over_0.15_angstrom": {"O8": [10.89, 0.96, 4.05], "O15": [0.96, 10.81, 1.94], "O16": [1.58, 1.95, 2.03], "O17": [8.28, 8.08, 1.19], "O22": [1.77, 0.0, 10.43], "O37": [-0.15, 9.59, 10.75], "O42": [10.75, 8.51, 2.0], "O46": [-0.25, 9.85, 4.73], "O52": [4.15, 6.48, 2.98], "O57": [1.32, 8.01, 5.83], "O62": [6.89, 7.45, 3.84], "O67": [1.95, 7.96, 2.89], "O68": [8.53, 10.18, 3.92], "O70": [10.11, 10.01, 6.67], "O73": [2.44, 10.41, 3.96], "Ta76": [0.9, 9.47, 3.24], "Ta78": [4.45, -0.01, 3.75], "Ta88": [9.65, 8.15, 0.05], "Ta102": [0.23, -0.02, 0.35], "Y105": [8.88, 8.1, 3.27]}}]}